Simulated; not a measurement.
{"formula": "Zn2V2O7", "space_group": "C2/m", "property": "point defect", "of": {"defect": "O vacancy", "site": ["O", "2c", 0, 0, 0.5]}, "method": {"name": "DD-RSH-CAM supercell at one k-point, with the atoms held where r²SCAN left them after a search in PBEsol, and corrected for its size", "program": "Our DFT code for the hybrid's energies, with VASP 6.6.1 for the search and the defect's orbitals, our DFT code for the band gap and the permittivities, and pydefect 0.10.1 for the correction", "known_error": "Seven anion vacancies' levels were 0.2 eV from measured ones on average. Those checks against measurement, and any on this hybrid's levels in the notes, took its energies from VASP, and weren't repeated with our DFT code's, which are used here."}, "notes": ["The remaining notes are on the crystal's structure and ground state.", "In our tests on thirteen oxides of pentavalent V, the gap in r²SCAN was from 13% narrower than the measured one to 30% wider, and more often wider."], "caution": "Some of these results are doubtful; see the notes after them.", "structure": {"cell": {"a": 6.576, "b": 8.436, "c": 4.98, "beta": 105.38}, "sites": [["Zn", "4g", 0, 0.3145, 0], ["V", "4i", 0.2353, 0, 0.4005], ["O", "2c", 0, 0, 0.5], ["O", "4i", 0.4223, 0, 0.7234], ["O", "8j", 0.2224, 0.1672, 0.2091]], "relaxed_in": "r²SCAN", "starting_structure": "a calculated one from the Materials Project"}, "values": {"host_band_gap_eV": 4.91, "stable_charges": [2, 1, 0], "further_charges_may_be_stable": true, "transition_levels": [{"charges": "+2/+1", "above_valence_band_eV": 3.67, "below_conduction_band_eV": 1.24}, {"charges": "+1/0", "above_valence_band_eV": null, "below_conduction_band_eV": null}]}, "ground_state": {"method": "r²SCAN", "program": "our DFT code", "energy_above_hull_meV_per_atom": 23, "magnetic_order": "none"}, "notes_on_the_results": {"notes": ["The perfect crystal gains by a distortion that a defect or a carrier set off in another calculation, so it is probably unstable at 0 K, and these numbers are for the undistorted form.", "Charges from +2 to 0 were calculated, in a supercell of 66 atoms whose images lie 9.8 Å apart. There, at one mean-value k-point, away from Γ, VASP relaxed eight defect structures with PBEsol, and then, with r²SCAN, the best at each charge that the defect held. A relaxation stops, often at its first step in the second functional, once it is predicted to gain under 4 meV more in the first or 8 meV in the second, and that gain is counted. One that runs out of steps may have up to 50 meV left. The size correction (after Kumagai and Oba) uses a static permittivity of 25 to 74 by axis. Of the two sites on which it settled, it is on the one that is lowest at a charge of +2, by 0.42 eV in PBEsol. Its other charges were started only there, and on another site its levels may differ.", "VASP then ran DD-RSH-CAM on three of the defect's structures and on the perfect cell, with the atoms held. Those are the states that were stable in r²SCAN or might become so, and the hybrid hasn't tested any other charge. The valence-band top is the perfect cell's highest level, moved by r²SCAN's step from its k-point to the true top, and the gap of 4.9 eV is DD-RSH-CAM's by our DFT code. DD-RSH-CAM's share of exact exchange falls from 100% at short range to 21% at long range, which is the inverse of the crystal's electronic permittivity, and is half way between at 0.4 Å. Where a band edge is made of d levels whose shell isn't full, DD-RSH-CAM's gap can be far too wide: by 1 to 3 eV in the monoxides from MnO to NiO (Liu et al., 2020, J. Phys.: Condens. Matter 32, 015502). In our tests it is 0.7 eV too wide in TiO₂, whose shell is empty, and in LiCoO₂, whose cobalt has no moment, it is 6.5 eV where HSE06 gives 4.2. Our DFT code then ran each of VASP's DD-RSH-CAM supercells again, with its own PAW files, starting from VASP's spins, and sought no other spin. The hybrid's energies and forces, the potentials for its size corrections and the perfect cell's levels are all our DFT code's. VASP's runs give only the shapes and heights of the defect's orbitals, which decide whether a state counts, and the atoms' shares of the spin.", "As the Fermi level rises through the gap, the defect's charge goes from +2 to +1, then 0. (+2/+1) lies 3.67 eV above the valence-band top and 1.24 eV below the conduction-band bottom. (+1/0) isn't settled: at a charge of 0, a further electron may well be held like the one before it, but this method can't show by how much. It isn't known whether the defect can turn negative.", "Counting from the valence-band top, the study from r²SCAN's energies, in HSE06's gap of 3.6 eV, has (+2/+1) at 3.36 eV; (+1/0) not settled. That puts (+2/+1) 0.22 eV below HSE06's conduction-band bottom. That study's energy at a charge of +1 isn't plain r²SCAN's, whose self-interaction tends to spread a carrier. The trapped electron's energy is taken from its orbital, as calculated in the same structure without that carrier.", "At a charge of +2, its 2 nearest V (at first 1.75 Å away) move about 0.4 Å outwards. At a charge of +1, with one unpaired electron and 84% of the atoms' spin on one V, its 2 nearest V (at first 1.75 Å away) move about 0.4 Å outwards.", "At a charge of +1, DD-RSH-CAM leaves a force of 1.4 eV/Å, net of any in the perfect cell, on an atom, so that state might gain up to some tenths of an eV by relaxing.", "It didn't settle on every site, so a lower one may have been missed.", "These further numbers aren't settled. By DD-RSH-CAM's own states, at +2, +1 and 0, (+1/0) lies 0.35 eV inside the conduction band.", "The remaining notes are on the crystal's structure and ground state.", "The crystal lies 23 meV per atom above another structure of this formula, one from the Materials Project in space group C2/c."]}, "run_times": {"this_property": ["Our DFT code, r²SCAN DFPT permittivity and Born charges with their ground state (11 atoms, 128 k-points, further k-points of its own for the field's response): 44 s on 4 vCPUs (Intel Xeon Platinum 8259CL).", "Our DFT code, RPA@r²SCAN dielectric matrix at one q-point with its ground state (11 atoms, 5 k-points, 1,195 empty bands, 150 eV screening cutoff): 12 s on 16 vCPUs (AMD EPYC).", "Our DFT code, DD-RSH-CAM single point (11 atoms, 80 k-points): 42 s on 16 vCPUs (AMD EPYC).", "Our DFT code, DD-RSH-CAM's screened stand-in single point with band energies (11 atoms, 80 k-points, bands at 3 k-points): 75 s on 16 vCPUs (AMD EPYC).", "Our DFT code, r²SCAN single point (11 atoms, 80 k-points): 4 s on 4 vCPUs (AMD EPYC).", "Our DFT code, HSE06 single point with band energies (11 atoms, 80 k-points, bands at 3 k-points): 50 s on 16 vCPUs (AMD EPYC).", "Our DFT code, r²SCAN single point with band energies (11 atoms, 144 k-points, bands at 4 k-points): 6 s on 4 vCPUs (AMD EPYC).", "Our DFT code, r²SCAN DFPT Γ-point phonons, permittivity and Born charges with their ground state (11 atoms, 128 k-points, further k-points of its own for the field's response): 24 s on 16 vCPUs (Intel Xeon).", "Our DFT code, r²SCAN DFPT Γ-point phonons with their ground state (11 atoms, 504 k-points): 72 s on 16 vCPUs (AMD EPYC).", "pydefect, finite-size charge corrections, 14 runs: 2 to 5 s each on 4 vCPUs, summing to 35 s.", "Our DFT code, DD-RSH-CAM single point of a supercell, 4 runs (1 k-point): from 2.0 min (65 atoms) to 7.3 min (65 atoms, spin-polarised) on 4 vCPUs (Intel Xeon), summing to 21 min.", "Its runs, timed or not, include those on the perfect crystal, and the semilocal search for the defect's structures."]}}